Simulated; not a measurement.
{"formula": "La8GeP5", "space_group": "I-4", "property": "plasma frequency and Fermi velocity", "method": {"name": "r²SCAN+rVV10", "program": "The DFT code and BoltzTraP2 26.3.1", "known_error": "In our tests on 28 metals, its plasma frequencies missed the measured ones by 13% in the median and were mostly too high, most of all in the magnets Fe and FeSn, at 1.7 and 2.6 times the measured."}, "notes": ["BoltzTraP2 interpolated the bands from 216 irreducible k-points. The sums over the Fermi surface are at 300 K, without spin–orbit coupling. The plasma frequency is Drude's, unscreened. All electrons are taken to have one mean free path λ, which isn't calculated. Correlations that make electrons heavier are left out.", "These are the figures of the magnetic order that is given, and can change much with that order."], "caution": "The crystal's structure or ground state is in some doubt; see the notes after the results.", "values": {"plasma_frequency_eV": 1.96, "rms_fermi_velocity_1e5_m_per_s": 2.02, "resistivity_times_mean_free_path_1e-16_ohm_m2": 27.7, "lowest_plasma_frequency_eV": 1.94, "highest_plasma_frequency_eV": 1.99, "resistivity_times_mean_free_path_along_best_axis_1e-16_ohm_m2": 27.6, "resistivity_times_mean_free_path_along_worst_axis_1e-16_ohm_m2": 27.8, "spin_polarisation_of_current_percent": -3}, "structure": {"cell": {"a": 9.056, "c": 9.02}, "sites": [["La", "8g", 0.0611, 0.3252, 0.9387], ["La", "8g", 0.0684, 0.1852, 0.3087], ["Ge", "2a", 0, 0, 0], ["P", "2c", 0, 0.5, 0.25], ["P", "8g", 0.128, 0.2452, 0.6255]], "relaxed_in": "r²SCAN+rVV10", "starting_structure": "a calculated one from the Alexandria database"}, "ground_state": {"method": "r²SCAN+rVV10", "program": "dft", "energy_above_hull_meV_per_atom": 22, "magnetic_order": "ferromagnetic", "kind_of_order_is_decided_in_this_method": false}, "notes_on_the_results": {"notes": ["The plasma frequency is 1.94 eV in the ab plane and 1.99 along c, with a root mean square of 1.96.", "The resistivity times λ is 27.8 × 10⁻¹⁶ Ω m² in the ab plane and 27.6 along c, with a harmonic mean of 27.7.", "The mean plasma frequency is 1.37 eV for the majority spin and 1.40 eV for the minority spin, which add in squares. In these sums the two spins have 0.48 and 0.47 states per eV and atom, with root-mean-square velocities of 1.98 and 2.07 × 10⁵ m/s. With one relaxation time, the current's spin polarisation is 3%, in favour of the minority spin.", "The remaining notes are on the crystal's structure and ground state.", "DFT often gives a metal weak moments that the real one lacks, so this one's may not be real."]}, "run_times": {"this_property": ["r²SCAN+rVV10 single point with band energies, 5 runs (14 atoms, 256 k-points, spin-polarised): from 77 s (bands at 32 k-points) to 2.5 min (bands at 320 k-points) on 16 vCPUs (AMD EPYC), summing to 9.6 min.", "BoltzTraP2, band interpolation and Boltzmann transport, 3 runs (14 atoms, 12 bands): from 5 s (32 irreducible k-points) to 5 s (216 irreducible k-points) on 4 vCPUs (AMD EPYC), summing to 15 s.", "Together these used 2.6 vCPU-hours."]}}